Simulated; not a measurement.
{"formula": "Li2NbS3", "space_group": "P-1", "property": "relaxed structure and formation energy", "method": {"name": "r²SCAN", "program": "dft", "known_error": "On compounds other than oxides and halides in our tests, it missed measured formation enthalpies by 0.06 eV per atom and volumes by 1.6% on average. Its competing phases and elements may have used any of our builds. Put on one zero, their energies agreed within 0.13 meV per atom in nine of ten, but about one magnetic run in fifty ended in another state."}, "notes": ["A learned potential took the relaxation's first steps, and DFT finished it. No distortion of lower symmetry was looked for, except any that an order of spins or orbitals brings, so the crystal may be unstable against one.", "The hull is built from a list of measured and predicted phases of these elements, in the same method. Most of those were relaxed by a learned potential and then loosely by DFT, which in a few left the potential's cell as it was.", "In our tests the cohesive energies of 22 transition metals missed by 0.4 eV per atom on average, and a compound carries its elements' errors in proportion.", "A label such as Li1 counts that element's sites, in the structure's order.", "The formation energy is relative to bcc Li, bcc Nb and orthorhombic S₈.", "The relaxed crystal is itself among the listed phases, one from the Materials Project."], "caution": "Some of these results are doubtful; see the notes after them.", "values": {"formation_energy_eV_per_atom": -1.364, "energy_above_hull_meV_per_atom": 44, "cohesive_energy_eV_per_atom": 4.44, "band_gap_eV": 0.47, "gap_is_direct": false, "least_direct_gap_eV": 0.58, "density_g_per_cm3": 3.33, "volume_Å3_per_atom": 16.86, "magnetic_order": "none", "dimensions_of_bonding": 3, "is_polar": false, "nearest_neighbours_Å": {"Nb–S": 2.41, "Li–S": 2.56}, "neighbours": {"Li1, Li2 and Li3": "6 S at 2.56 to 2.68 Å [LiS₆ octahedron, angles 82 to 99°]", "Nb": "6 S at 2.41 to 2.68 Å and 1 Nb at 2.98 Å [NbS₆ octahedron, uneven bonds, angles 81 to 104°]", "S1, S2 and S3": "2 Nb at 2.41 to 2.68 Å and 4 Li at 2.56 to 2.68 Å"}, "shortest_distances_of_other_pairs_Å": {"Li–Li": 3.4, "Li–Nb": 3.45}, "lowest_mixture_of_other_formulas": [{"formula": "Li3NbS4", "space_group": "I-43m", "share_of_atoms": 0.533, "formation_energy_eV_per_atom": -1.353, "structure_is_from": "the Materials Project"}, {"formula": "Li2Nb3S6", "space_group": "P6_322", "share_of_atoms": 0.367, "formation_energy_eV_per_atom": -1.46, "structure_is_by_analogy": true}, {"formula": "Li2S", "space_group": "Fm-3m", "share_of_atoms": 0.1, "formation_energy_eV_per_atom": -1.511, "structure_is_from": "the Materials Project"}], "energy_above_that_mixture_meV_per_atom": 44}, "structure": {"cell": {"a": 6.174, "b": 6.176, "c": 6.456, "alpha": 81.76, "beta": 70.64, "gamma": 60.64}, "sites": [["Li", "1a", 0, 0, 0], ["Li", "1f", 0.5, 0, 0.5], ["Li", "2i", 0.135, 0.6852, 0.4989], ["Nb", "2i", 0.3594, 0.3606, 0.0013], ["S", "2i", 0.0732, 0.3523, 0.7714], ["S", "2i", 0.2761, 0.9968, 0.2288], ["S", "2i", 0.4254, 0.6594, 0.7408]], "relaxed_in": "r²SCAN", "before_relaxation": {"source": "a calculated one from the Materials Project", "space_group": "P-1", "cell": {"a": 6.205, "b": 6.208, "c": 6.479, "alpha": 81.67, "beta": 70.59, "gamma": 60.52}, "sites": [["Li", "1a", 0, 0, 0], ["Li", "1f", 0.5, 0, 0.5], ["Li", "2i", 0.1358, 0.6855, 0.4966], ["Nb", "2i", 0.3591, 0.3605, 0.0019], ["S", "2i", 0.0742, 0.3528, 0.7711], ["S", "2i", 0.2762, 0.9973, 0.2289], ["S", "2i", 0.4248, 0.6597, 0.7396]]}}, "notes_on_the_results": {"notes": ["With a gap as narrow as this crystal's, r²SCAN can put the wrong valley lowest, as it does in Ge.", "Through its 6 S, Li1 shares edges with 6 Li and 6 Nb, and corners with 6 Li (Li–S–Li 172 to 176°). Through their 6 S, Li2 and Li3 each share edges with 8 Li and 4 Nb, and corners with 2 Li (Li–S–Li 172 to 176°) and 4 Nb. Through its 6 S, Nb shares edges with 9 Li and 3 Nb, and corners with 6 Li.", "Another structure of this formula, one from the Materials Project in space group C2/c, is level with the crystal, and has nearly the same volume.", "No moments survive from a start with parallel spins.", "The band gap is indirect, from a point near k = (0.03, −0.11, 0.28) to the zone-boundary point k = (0, 0.5, 0). The least direct gap lies at a point near k = (0.22, −0.3, 0.22). Here k is in the reciprocal axes of the conventional cell.", "In r²SCAN, a gap as narrow as this crystal's is often half the real one, or less."]}, "run_times": {"relaxation_and_ground_state": ["The learned potential PET-MAD, first guess at the structure, which DFT may not use (12 atoms): 9 s on 4 vCPUs (AMD EPYC).", "r²SCAN single point (12 atoms, 60 k-points, spin-polarised): 17 s on 4 vCPUs (Intel Xeon).", "r²SCAN single point, 2 runs (12 atoms): 9 s (6×6×6 k-mesh) and 11 s (210 k-points) on 16 vCPUs (Intel Xeon).", "r²SCAN relaxation (12 atoms, 100 k-points, 7 steps): 14 s on 16 vCPUs (Intel Xeon).", "r²SCAN single point with band energies, 2 runs (12 atoms, 5×5×5 k-mesh): 8 s (bands at 60 k-points) and 12 s (bands at 374 k-points) on 16 vCPUs.", "Together these used 16 vCPU-minutes."]}}